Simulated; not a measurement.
{"formula": "TmI3", "space_group": "C2/m", "property": "band gap", "method": {"name": "HSE06, without phonons or spin–orbit coupling, but for the values that name the coupling", "program": "our DFT code", "known_error": "In our tests on six semiconductors with 4f electrons in the core, HSE06's gap was narrower than the measured one, mostly an edge of absorption, by 0.35 eV on average and by up to 0.6."}, "notes": ["Real 4f levels can lie within the gap, and absorb light below it.", "Coordinates of k are in the reciprocal axes of the conventional cell.", "The remaining notes are on the crystal's structure and ground state.", "Tm is calculated as trivalent, with its 4f electrons held in the core, so their moment and levels are left out. Its PAW file is pslibrary's, regenerated with an added f projector that was set by agreement with VASP.", "Tm's empty 4f level may really lie below the conduction band, and narrow the gap.", "The ground state's values with spin–orbit coupling are our DFT code's without it, plus the changes that VASP finds in r²SCAN, since our DFT code can't add it with our PAW files that hold 4f electrons in the core."], "caution": "The crystal's structure or ground state is in some doubt; see the notes after the results.", "structure": {"cell": {"a": 7.398, "b": 12.803, "c": 7.385, "beta": 109.41}, "sites": [["Tm", "4g", 0, 0.1666, 0], ["I", "4i", 0.2379, 0, 0.2507], ["I", "8j", 0.2468, 0.1713, 0.7529]], "relaxed_in": "r²SCAN+rVV10", "starting_structure": "a calculated one from the Alexandria database"}, "values": {"band_gap_eV": 3.64, "gap_type": "direct", "valence_top_at": "zone-boundary point k = (0, 1, 0)", "conduction_bottom_at": "zone-boundary point k = (0, 1, 0)", "least_direct_gap_eV": 3.64, "band_gap_with_spin_orbit_eV": 3.32, "least_direct_gap_with_spin_orbit_eV": 3.5}, "ground_state": {"method": "r²SCAN+rVV10", "program": "our DFT code", "energy_above_hull_meV_per_atom": 0, "band_gap_eV": 3.08, "band_gap_with_spin_orbit_eV": 2.76, "magnetic_order_without_4f_moments": "none"}, "notes_on_the_results": {"notes": ["The gap with spin–orbit coupling is HSE06's, less the 0.32 eV that the coupling takes from the gap in VASP's r²SCAN on this structure. That is only an estimate, and may be too wide, since VASP's band edges weren't searched for. The least direct gap with it is estimated in the same way. The coupling can't be added in our DFT code, since our PAW files with 4f electrons in the core are only scalar-relativistic.", "The remaining notes are on the crystal's structure and ground state.", "The ground state's band edges weren't searched for again with spin–orbit coupling, so its gap with that may be too wide."]}, "run_times": {"this_property": ["Our DFT code, HSE06 single point with band energies (8 atoms, 3×3×3 k-mesh, bands at 5 k-points): 3.0 min on 16 vCPUs (Intel Xeon)."]}}